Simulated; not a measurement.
{"material": "amorphous H₅₀Si₃₀N₂₀ at 1.970 g/cm³", "nominal_atomic_percent": {"H": 50.0, "N": 20.0, "Si": 30.0}, "how_its_cells_were_made": "Learned potentials (NEPs) cooled 6 melts of about 153 atoms (starting temperature 3000 to 3300 K) at 6.6 to 29 K/ps, at the stated density. Of several coolings of each, the amorphous one of lowest energy was annealed by the learned potential PET-MAD. The amorphous ones were 6 from the NEP fitted to PBEsol. VASP, in r²SCAN+rVV10 without spin, then relaxed each glass's atoms at 0 K. Springs hindered gas molecules from forming while it was hot. The density is an input. So fast a quench leaves far more dangling bonds than a real film has, and the composition may really crystallise or unmix.", "remarks": ["Some of these results are doubtful; see the notes after them."], "cell": "Number 2 of 4. One cell's values scatter about the glass's.", "atoms_in_the_cell": {"H": 77, "N": 31, "Si": 46}, "structure": {"method": "A learned potential's quench, last relaxed in r²SCAN+rVV10 by our DFT code.", "cubic_cell_side_angstrom": 11.499, "positions_angstrom": {"H": [[8.48, 9.68, 4.91], [0.19, 0.8, 2.7], [8.93, 9.78, 1.33], [5.94, 7.53, 2.53], [3.5, 9.27, 8.77], [10.24, 2.61, 4.5], [2.23, 11.24, 3.89], [5.11, 0.58, 0.74], [11.34, 6.78, 4.13], [3.74, 0.69, 5.76], [3.27, 2.84, 6.2], [4.93, 3.09, 4.48], [8.87, 6.3, 8.14], [2.9, 2.14, 3.97], [3.96, 1.65, 10.08], [5.4, 10.23, 4.39], [6.91, 0.01, 8.01], [8.87, 7.4, 1.41], [5.02, 1.74, 8.13], [6.49, 1.37, 10.34], [0.96, 8.77, 1.22], [5.33, 4.69, 9.96], [5.16, 2.81, 0.33], [5.75, 1.26, 3.08], [1.09, 9.51, 5.18], [9.68, 10.67, 6.66], [0.87, 5.11, 2.45], [1.85, 2.94, 9.95], [5.83, 9.23, 8.19], [10.98, 3.47, 6.45], [6.96, 9.66, 6.47], [7.4, 3.61, 10.16], [0.75, 2.44, 0.53], [1.06, 3.02, 7.76], [7.86, 0.25, 3.67], [0.63, 0.34, 0.57], [11.03, 6.64, 1.94], [4.07, 3.83, 2.01], [8.63, 1.98, 8.71], [1.46, 11.44, 6.53], [8.42, 10.36, 8.68], [11.5, 10.06, 3.59], [3.22, 7.66, 0.7], [7.05, 7.5, 8.92], [8.59, 1.76, 5.88], [2.51, 5.35, 1.05], [4.01, 11.25, 2.48], [3.89, 4.47, 8.51], [1.98, 10.53, 8.47], [1.03, 6.59, 0.29], [7.21, 5.97, 10.61], [10.61, 4.76, 4.07], [9.53, 8.48, 7.67], [7.08, 2.18, 6.96], [2.14, 0.86, 1.71], [7.03, 7.4, 0.93], [11.08, 1.37, 6.71], [8.9, 8.97, 10.55], [5.72, 3.57, 2.45], [10.78, 8.5, 5.62], [1.99, 0.98, 8.61], [3.51, 3.99, 10.61], [0.34, 4.21, 10.57], [0.38, 2.89, 3.32], [2.19, 3.18, 2.23], [3.08, 9.87, 0.12], [7.43, 8.53, 3.08], [1.54, 7.19, 2.54], [9.75, 0.15, 3.94], [3.61, 11.45, 8.04], [6.95, 0.39, 5.63], [10.69, 8.1, 0.0], [9.83, 8.74, 3.18], [9.97, 3.94, 1.86], [4.95, 9.37, 1.18], [4.56, 10.63, 10.52], [10.1, 1.48, 1.68]], "N": [[9.41, 0.07, 11.0], [8.76, 4.41, 5.83], [2.21, 7.18, 5.14], [3.5, 9.55, 6.12], [1.12, 8.32, 7.5], [5.12, 8.14, 10.43], [6.79, 6.18, 6.61], [9.28, 2.88, 11.14], [2.93, 6.41, 10.04], [9.83, 5.61, 11.28], [1.67, 4.33, 4.9], [5.22, 7.66, 5.01], [0.17, 6.48, 9.35], [3.87, 6.16, 3.12], [1.96, 5.69, 7.42], [10.84, 6.11, 6.69], [8.84, 7.03, 4.83], [7.82, 2.87, 3.59], [5.0, 5.83, 0.57], [4.47, 7.0, 7.87], [1.36, 8.77, 10.32], [7.58, 1.26, 1.24], [3.35, 8.96, 3.37], [6.67, 5.44, 3.99], [0.68, 11.16, 11.32], [10.98, 10.27, 8.96], [6.88, 10.44, 11.29], [10.06, 4.19, 8.71], [7.64, 4.8, 1.35], [11.1, 1.59, 9.49], [4.15, 5.24, 5.89]], "Si": [[2.1, 2.22, 1.13], [4.42, 9.16, 4.69], [9.72, 2.64, 9.46], [6.72, 6.03, 0.49], [2.71, 10.5, 2.63], [0.63, 0.9, 5.77], [10.84, 5.13, 9.97], [0.45, 4.35, 3.63], [8.59, 8.55, 3.98], [6.54, 4.34, 9.22], [1.61, 9.77, 0.33], [5.46, 6.68, 3.61], [10.13, 4.55, 6.97], [1.15, 2.13, 8.94], [6.99, 4.18, 2.84], [8.54, 10.1, 11.43], [4.71, 8.46, 8.77], [0.6, 6.68, 7.72], [10.94, 11.49, 10.18], [5.16, 6.6, 6.37], [5.91, 2.81, 7.6], [7.22, 1.35, 2.93], [8.87, 2.88, 4.97], [5.35, 9.63, 11.28], [7.79, 5.77, 5.29], [10.5, 7.09, 5.29], [6.45, 0.6, 0.1], [2.44, 5.6, 5.78], [1.02, 9.48, 8.81], [2.09, 2.65, 5.08], [9.63, 9.93, 7.96], [6.43, 11.02, 6.7], [1.97, 8.7, 6.02], [7.4, 6.24, 8.23], [10.14, 7.0, 0.81], [3.84, 2.66, 11.16], [9.15, 1.42, 0.56], [4.1, 11.08, 6.7], [3.83, 5.22, 1.69], [4.08, 7.01, 11.18], [1.37, 7.1, 10.44], [3.32, 5.82, 8.48], [4.68, 3.64, 5.83], [9.16, 4.28, 0.66], [2.67, 7.39, 3.45], [11.22, 11.49, 3.83]]}}, "density": {"method": "It's an input.", "g_per_cm3": 1.97}, "pressure": {"method": "The static pressure at that density, in r²SCAN+rVV10 by our DFT code.", "known_error": "It was within 1.5 GPa of VASP's in 19 films. It depends on the quench, and isn't a prediction of a deposited film's stress.", "gpa": 3.4}, "thermal_conductivity": {"method": "Calculated by the harmonic theory of Allen and Feldman, in r²SCAN+rVV10 without spin, by our plane-wave PAW DFT code. That relaxed the cell's atoms again at its volume, to 0.003 eV/Å, and found its force constants by perturbation theory, at 500 eV and the k-point (¼, ¼, ¼). They were interpolated to 4×4×4 wavevectors, with the long-ranged forces of the Born charges. A mode's diffusivity sums its couplings to the others by the heat flux, and we gave that sum's delta function a Gaussian's standard deviation of 1.6 meV, which is four spacings of the lower half of the modes. The modes have Bose–Einstein statistics, and the structure is frozen at every temperature. Anharmonicity, the long free paths of sound waves, any electrons' heat and a film's interfaces are left out.", "known_error": "It failed its check, and can read far too low. For 17 films of silicon nitride, silicon and carbon at room temperature, it gave a median 0.7 of the measured value, and 0.4 to 1.0 for eight in ten. It told them apart no better than one constant does. Hydrogenated silicon came out at a third of the measured value, and a bulk diamond-like carbon at under a tenth. Three carbon films read 0.8 to 1.5 at room temperature, and 0.4 to 0.9 at 100 K.", "at_300_k_w_per_m_k": 0.661, "along_x_y_and_z_at_300_k_w_per_m_k": [0.682, 0.627, 0.674], "by_temperature_w_per_m_k": {"100 K": 0.324, "150 K": 0.446, "200 K": 0.534, "250 K": 0.604, "300 K": 0.661, "400 K": 0.744, "500 K": 0.798, "600 K": 0.834}}, "dielectric_response": {"method": "Perturbation theory in r²SCAN+rVV10 by our DFT code, on a shifted 2×2×2 mesh, with the ions' part from the harmonic modes at Γ. One soft mode can dominate that part in a cell.", "known_error": "These weren't checked against measurements, and defect levels in a quenched cell's gap can inflate them. In 16 cells the electronic constant was a median 7% above that of a method in VASP, and the static one 11%.", "electronic_dielectric_constant": 3.85, "static_dielectric_constant": 6.35, "mean_born_charges_e": {"H": -0.44, "N": -2.42, "Si": 2.36}}, "notes_on_the_results": {"remarks": ["At this density 2 of the 6 melts ended with a large hole, or with no network that runs through the cell in all three directions, and are left out.", "The cells together hold free molecules, which a real film might lose: 4 H6Si2."]}, "run_times": ["r²SCAN+rVV10 relaxation, perturbation theory with a field and Allen–Feldman sums in our DFT code (154 atoms): 1,650 s on 16 vCPUs (AMD EPYC)."]}